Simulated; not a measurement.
{"formula": "Hf6CP2", "space_group": "P2_1/c", "property": "orbital make-up of the electronic states", "method": {"name": "r²SCAN, with Löwdin's projections of the states", "program": "our DFT code", "known_error": "In our tests on 61 crystals, our DFT code and VASP agreed within 0.05 eV on a centre and 1 point on a share nine times in ten, but another choice of orbitals often changes a share by 10 to 60% of itself, and typically moves a centre by 0.1 eV, or by 0.3 for an early metal's d and 0.7 for a metal's p."}, "notes": ["Our DFT code projects the states on free atoms' orbitals, made orthogonal by Löwdin's method, and our own script averages over energy, so counts and shares are approximate.", "A shell's centre is the mean energy of the middle 80% of its filled states, over all its element's atoms, and its marks are the means around their 10% and 90% points. Its count includes its share of the bonds, so a formally empty shell has one too.", "Energies are from the Fermi level, and states are counted down to −17 eV. A shell may have gaps between its marks, so its centre is a mean and needn't be a level. Weight in a distant band can pull a mark far out, and the centre too.", "Densities of states are of both spins, and are converged to about 5%, except beside narrow peaks and in dips. Those at the Fermi level are averaged over about 0.1 eV, so beside a steep edge they take in its tail.", "The rest of the states lies in shells that aren't named, such as most elements' outer s, or in no orbital, as between the atoms. Most metals' empty p shells aren't projected on, so their neighbours' counts and shares take in part of that weight.", "These states are calculated without spin–orbit coupling, which would split Hf 5d."], "values": {"filled_shells": {"Hf 5d": {"electrons_per_atom": 3.1, "centre_eV": -2.44, "lower_mark_eV": null, "upper_mark_eV": -0.5}, "C 2p": {"electrons_per_atom": 3.3, "centre_eV": -3.65, "lower_mark_eV": -5.6, "upper_mark_eV": -1.8}, "P 3p": {"electrons_per_atom": 3.7, "centre_eV": -4.57, "lower_mark_eV": -6.1, "upper_mark_eV": -2.6}}, "states_at_the_fermi_level_per_eV_per_atom": 0.5, "mean_states_per_eV_per_atom_in_ranges_from_the_fermi_level": {"−1.5 to 0 eV": 0.66, "−0.3 to 0 eV": 0.38, "0 to 0.3 eV": 0.64, "0 to 1.5 eV": 0.5}, "shares_at_the_fermi_level_percent": {"Hf 5d": 87, "P 3p": 3, "C 2p": 2, "the rest": 8}, "states_at_the_fermi_level_per_eV_per_atom_of_its_element": {"Hf 5d": 0.66, "C 2p": 0.087, "P 3p": 0.075}}, "structure": {"cell": {"a": 5.8, "b": 6.516, "c": 10.071, "beta": 123.61}, "sites": [["Hf", "4e", 0.0983, 0.0259, 0.2485], ["Hf", "4e", 0.2019, 0.6883, 0.0539], ["Hf", "4e", 0.3921, 0.1775, 0.052], ["C", "2a", 0, 0, 0], ["P", "4e", 0.3191, 0.1231, 0.7559]], "relaxed_in": "r²SCAN", "starting_structure": "a calculated one from the Alexandria database"}, "ground_state": {"method": "r²SCAN", "program": "our DFT code", "energy_above_hull_meV_per_atom": 48, "magnetic_order": "none"}, "notes_on_the_results": {"notes": ["Part of Hf 5d lies far down, among the s bands, which pull its lower mark down to −7.3 eV, so that isn't given as a value.", "Within 1.5 eV of the Fermi level the density of states, per eV and atom and averaged over about 0.1 eV, is highest (0.88) at −0.90 eV. It stays above half of that from −2.18 to −0.43 eV, which reaches beyond those 1.5 eV. Within 1.5 eV of the Fermi level it is lowest (0.36) at −0.25 eV."]}, "run_times": {"this_property": ["Our DFT code, r²SCAN single point with density of states (18 atoms, 180 k-points, 960-point k-mesh for the density of states): 3.2 min on 16 vCPUs (Intel Xeon)."]}}